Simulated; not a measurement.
{"formula": "Rb2SnTe2S", "space_group": "P-1", "property": "electric field gradients and quadrupole couplings", "method": {"name": "r²SCAN+rVV10", "program": "dft", "known_error": "In our tests on 74 crystals, 83 quadrupole couplings of various elements lay typically 10% from the measured ones, and within 25% four times in five, though small ones can be far off."}, "notes": ["The gradients are for atoms at rest. Vzz is the tensor's principal value of largest size. A coupling is the size of eQVzz/h, for the isotope's tabulated quadrupole moment Q (Stone, IAEA, INDC(NDS)-0833, 2021). A site's number counts its element's sites in the structure's order.", "Spin–orbit coupling is left out, which can move the gradients at and beside Sn and Te. In our tests it moved some heavy elements' by next to nothing, and Bi's in Bi₂Se₃ by over half.", "The remaining notes are on the crystal's structure and ground state.", "The gap in r²SCAN+rVV10 is typically 20 to 30% too narrow, by our tests."], "caution": "Some of these results are doubtful; see the notes after them.", "structure": {"cell": {"a": 7.358, "b": 8.203, "c": 9.031, "alpha": 77.39, "beta": 71.83, "gamma": 68.34}, "sites": [["Rb", "2i", 0.094, 0.1778, 0.1522], ["Rb", "2i", 0.3327, 0.5718, 0.3286], ["Sn", "2i", 0.3711, 0.0506, 0.6851], ["Te", "2i", 0.1554, 0.3857, 0.737], ["Te", "2i", 0.3879, 0.7905, 0.9242], ["S", "2i", 0.2837, 0.9598, 0.4766]], "relaxed_in": "r²SCAN+rVV10", "starting_structure": "a calculated one from the Open Quantum Materials Database"}, "values": {"sites": {"Rb1": {"Vzz_1e21_V_per_m2": -2.31, "asymmetry": 0.79, "Vzz_axis": "at 37° to its shortest bond (to S)", "isotope": "87Rb", "quadrupole_coupling_size_MHz": 7.46, "highest_NQR_line_MHz": 4.1}, "Rb2": {"Vzz_1e21_V_per_m2": 2.42, "asymmetry": 0.8, "Vzz_axis": "at 53° to its shortest bond (to S)", "isotope": "87Rb", "quadrupole_coupling_size_MHz": 7.81, "highest_NQR_line_MHz": 4.3}, "Sn": {"Vzz_1e21_V_per_m2": -11.2, "asymmetry": 0.97}, "Te1": {"Vzz_1e21_V_per_m2": 60.2, "asymmetry": 0.08}, "Te2": {"Vzz_1e21_V_per_m2": 62.5, "asymmetry": 0.04}, "S": {"Vzz_1e21_V_per_m2": -13.5, "asymmetry": 0.4, "isotope": "33S", "quadrupole_coupling_size_MHz": 22.6, "highest_NQR_line_MHz": 11.6}}}, "ground_state": {"method": "r²SCAN+rVV10", "program": "dft", "energy_above_hull_meV_per_atom": 17, "magnetic_order": "none"}, "notes_on_the_results": {"notes": ["Where the asymmetry is near 1, Vzz's sign and axis say little."]}, "run_times": {"this_property": ["r²SCAN+rVV10 single point with electric field gradients (12 atoms, 80 k-points): 17 s on 16 vCPUs (Intel Xeon)."]}}